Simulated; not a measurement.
{"formula": "Y2Pt9Al", "space_group": "Cmmm", "property": "electric field gradients and quadrupole couplings", "method": {"name": "r²SCAN", "program": "dft", "known_error": "These runs use's own PAW data, which differ from the ground state's."}, "notes": ["The gradients are for atoms at rest. Vzz is the tensor's principal value of largest size. A coupling is the size of eQVzz/h, for the isotope's tabulated quadrupole moment Q (Stone, IAEA, INDC(NDS)-0833, 2021). A site's number counts its element's sites in the structure's order.", "Spin–orbit coupling is left out, which can move the gradients at and beside Pt. In our tests it moved some heavy elements' by next to nothing, and Bi's in Bi₂Se₃ by over half."], "caution": "Some of these results are doubtful; see the notes after them.", "structure": {"cell": {"a": 5.392, "b": 8.938, "c": 8.881}, "sites": [["Y", "4k", 0, 0, 0.2324], ["Pt", "2b", 0.5, 0, 0], ["Pt", "4e", 0.25, 0.25, 0], ["Pt", "4f", 0.25, 0.25, 0.5], ["Pt", "8n", 0, 0.3372, 0.2549], ["Al", "2c", 0.5, 0, 0.5]], "relaxed_in": "r²SCAN", "starting_structure": "a guess, made by putting other elements into a known structure and scaling its cell"}, "values": {"sites": {"Y": {"Vzz_1e21_V_per_m2": 10.7, "asymmetry": 0.09}, "Pt1": {"Vzz_1e21_V_per_m2": -18.9, "asymmetry": 0.71, "Vzz_axis": "along b"}, "Pt2": {"Vzz_1e21_V_per_m2": -22.4, "asymmetry": 0.87, "Vzz_axis": "at 30° to its shortest bond (to Pt)"}, "Pt3": {"Vzz_1e21_V_per_m2": 19.6, "asymmetry": 0.52, "Vzz_axis": "at 48° to its shortest bond (to Al)"}, "Pt4": {"Vzz_1e21_V_per_m2": -15.4, "asymmetry": 0.25, "Vzz_axis": "at 47° to its shortest bond (to Al)"}, "Al": {"Vzz_1e21_V_per_m2": 3.63, "asymmetry": 0.51, "isotope": "27Al", "quadrupole_coupling_size_MHz": 12.9, "highest_NQR_line_MHz": 3.68}}}, "ground_state": {"method": "r²SCAN", "program": "dft", "energy_above_hull_meV_per_atom": 43, "magnetic_order": "none"}, "notes_on_the_results": {"notes": ["By Löwdin's projections in the DFT code, Pt1's d orbitals hold 8.95 electrons, and dxy + dx²−y² − (dxz + dyz)/2 − dz² is +0.17, with z along the axis of Vzz; Pt2's d orbitals hold 8.99 electrons, and dxy + dx²−y² − (dxz + dyz)/2 − dz² is +0.13, with z along the axis of Vzz; Pt3's d orbitals hold 8.99 electrons, and dxy + dx²−y² − (dxz + dyz)/2 − dz² is −0.23, with z along the axis of Vzz. These counts move charge from anions to cations, so they compare only between sites with like neighbours, and to about 0.03 electron. A positive imbalance makes Vzz more positive, but uneven p orbitals, which aren't counted, often outweigh it.", "The gradient at Pt1, Pt2, Pt3 and Pt4 is what is left of large parts that cancel.", "At Y and Al, a coarser mesh of k-points may change the gradient by up to a quarter, or by 0.04 × 10²¹ V/m² where it is small.", "We haven't compared a gradient at Pt1, Pt2, Pt3 and Pt4 with measurement, so the known error doesn't cover it.", "Where the asymmetry is near 1, Vzz's sign and axis say little."]}, "run_times": {"this_property": ["r²SCAN single point with electric field gradients (12 atoms, 864 k-points): 2.4 min on 4 vCPUs (Intel Xeon).", "r²SCAN single point with electric field gradients on a coarser k-mesh as a check (12 atoms, 384 k-points): 31 s on 4 vCPUs (Intel Xeon).", "r²SCAN single point (12 atoms, 384 k-points): 79 s on 4 vCPUs (Intel Xeon).", "Together these used 17 vCPU-minutes."]}}